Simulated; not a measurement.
{"formula": "Mg2Ni2RhZn5", "space_group": "P4/mbm", "property": "optical response and colour of a metal", "method": {"name": "r²SCAN", "program": "dft", "known_error": "In our tests on 21 metals, its reflectance near 633 nm missed the measured one by 4 percentage points in the median, but by 19 to 28 in copper, TiN and AuAl₂, and in an earlier test by 38 in VN."}, "notes": ["The spectrum is that of independent particles, without local fields or spin–orbit coupling. The free electrons' damping isn't calculated, but taken as 0.1 eV. The transitions between bands are smeared by 0.1 eV, and their lifetimes, which would smooth peaks and dips, are left out.", "A reflectance is a flat surface's at normal incidence, and the colour is that of its mirror reflection in daylight. They and ε are means over polarisations. The film is free-standing and has that mean ε, and the sunlight is AM1.5G. The sphere is far smaller than the wavelength, and a value for a range is a mean over photon energy. The dip is the lowest clear local minimum from 390 to 750 nm, and its place is only rough.", "The lowest plasmon is taken as the first energy at which ε₁ rises through zero with an ε₂ under 2, or under 5 if that zero is sharp. The strongest peak of energy loss can lie far higher. Over 8 eV ε₁ often grazes zero, so the plasmon can be many eV wide, and another zero could have counted. Its energy hasn't been tested against measurement."], "values": {"unscreened_plasma_energy_of_free_electrons_eV": 4.43, "least_unscreened_plasma_energy_over_polarisations_eV": 3.83, "polarisation_of_plasmon_and_onset": "along c", "lowest_plasmon_eV": 14.01, "interband_onset_eV": null, "reflectance_percent": {"450 nm": 43, "550 nm": 52, "633 nm": 53, "650 nm": 53}, "permittivity_at_633_nm": {"ε1": -0.95, "ε2": 17}, "dip_in_reflectance": {"wavelength_nm": 450, "reflectance_percent": 43}, "interband_ε2": {"0.5 eV": 78, "0.75 eV": 37, "1 eV": 20, "1.25 eV": 17, "1.5 eV": 15, "2 eV": 17, "3 eV": 18, "5 eV": 6.5}, "plasmonic_quality_−ε1/ε2_at_633_nm": 0.06, "colour_CIELAB": {"L*": 77, "a*": -2, "b*": 7, "C*": 7}, "sunlight_absorbed_by_an_opaque_piece_percent": 41, "daylight_through_a_10_nm_film_percent": 27, "width_of_hyperbolic_range_eV": 0.0, "absorption_of_a_small_sphere_in_water_um2_per_um3": {"400 to 700 nm": 15, "700 to 1350 nm": 7.1}, "mean_interband_ε2_from_800_to_2500_nm": 29}, "structure": {"cell": {"a": 8.613, "c": 3.797}, "sites": [["Mg", "4g", 0.1769, 0.6769, 0], ["Ni", "4g", 0.3826, 0.8826, 0], ["Rh", "2a", 0, 0, 0], ["Zn", "2c", 0, 0.5, 0.5], ["Zn", "8j", 0.0684, 0.2024, 0.5]], "relaxed_in": "r²SCAN", "starting_structure": "a calculated one from the Alexandria database"}, "ground_state": {"method": "r²SCAN", "program": "dft", "energy_above_hull_meV_per_atom": 65, "magnetic_order": "none"}, "notes_on_the_results": {"notes": ["The free electrons' plasma energy is 4.43 eV (3.8 across c and 5.4 along c). The plasmon is given for light polarised along c, where the crystal conducts best. That polarisation's ε₁ first rises through zero at 2.07 eV, but with an ε₂ of 16 that is too damped to count as a plasmon. The lowest zero that is sharp, or has little loss, is the plasmon at 14.01 eV.", "Up to 8 eV, the mean ε₂ of the transitions between bands has local peaks of 18 at 1.8 eV and 18 at 3.2 eV. For light polarised along c, the ε₂ of the transitions between bands is already over 1 at 0.3 eV, the lowest energy that is looked at, so no onset is given. A clear window, in which it stays under 1 just above the plasmon, is looked for only where the plasmon lies under 5 eV.", "At 633 nm, by axis, ε is 0.11 + 18i across c and −3.1 + 16i along c.", "Between 0.5 and 5 eV, a small sphere of it in water absorbs with its most prominent peak at 2.56 eV, where its cross-section for each volume is 20 μm² per μm³ and ε is 0.96 + 11i for the polarisation that absorbs most. By 5 eV that cross-section has risen further, to 82. The sphere's plasmon needs ε₁ near −3.5 and a small ε₂.", "From 1.50 eV to 1.99 eV, ε₁ is negative for one polarisation and positive for another, and that is the widest of several such stretches. But to count as hyperbolic it has to be larger in size than ε₂ in both, and no such range is 0.05 eV wide. Within that stretch it comes nearest at 1.72 eV, where ε is 2.6 + 18i across c and −3.2 + 19i along c."]}, "run_times": {"this_property": ["r²SCAN single point with independent-particle optics (20 atoms, 216 k-points, 253 bands, k·p interpolation between the k-points): 5.9 min on 4 vCPUs (Intel Xeon)."]}}